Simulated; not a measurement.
{"series": "Zn on In in InSb", "what_changes": "the dopant's concentration, and with it the shape of its ordered array", "about": "These values are gathered from the members' own records, and the series may have further members that aren't given here. A pair of members is compared in the methods that have both. The methods disagree on it if two put it in opposite orders, each by more than any stated margin, and it's otherwise too close to tell if one is within that margin. Signs are counted likewise. A percentage is null where the mean size is within the margin. Agreement between methods doesn't show that they're right.", "quantities": [{"quantity": "free electrons for each dopant, with holes negative", "methods_and_checks": ["Plane-wave PAW calculations in VASP 6.6.1 (our patched build) of ordered supercells with the undoped lattice, on r²SCAN's structures (with rVV10 in a layered host), with no spin–orbit coupling. Our own script unfolds their bands onto the host's."], "members": [{"member": "1.56% of the In sites (2.3×10²⁰ cm⁻³)", "r²SCAN": -1.0, "TASK": -1.0, "LAK": -1.0}, {"member": "3.12% of the In sites (4.5×10²⁰ cm⁻³)", "r²SCAN": -1.0, "TASK": -1.0, "LAK": -1.0}, {"member": "6.25% of the In sites (9.0×10²⁰ cm⁻³)", "HSE06": -1.0, "r²SCAN": -1.0, "TASK": -1.0, "LAK": -1.0}], "agreement": {"margin": 0.15, "all methods": {"on_each_member's_sign": {"agree": 3, "disagree": 0}, "on_each_pair's_order": {"agree": 0, "disagree": 0, "too_close_to_tell": 3}}, "TASK against r²SCAN": {"on_each_member's_sign": {"agree": 3, "disagree": 0}, "on_each_pair's_order": {"agree": 0, "disagree": 0, "too_close_to_tell": 3}, "mean_difference": 0.0, "mean_absolute_difference_as_percent_of_the_mean_size": 0.0, "mean_absolute_difference_in_changes_between_members_as_percent_of_their_mean_size": null}, "LAK against r²SCAN": {"on_each_member's_sign": {"agree": 3, "disagree": 0}, "on_each_pair's_order": {"agree": 0, "disagree": 0, "too_close_to_tell": 3}, "mean_difference": 0.0, "mean_absolute_difference_as_percent_of_the_mean_size": 0.0, "mean_absolute_difference_in_changes_between_members_as_percent_of_their_mean_size": null}}}, {"quantity": "the change in the gap between the host's band edges, at the undoped lattice, in eV", "methods_and_checks": ["Plane-wave PAW calculations in VASP 6.6.1 (our patched build) of ordered supercells with the undoped lattice, on r²SCAN's structures (with rVV10 in a layered host), with no spin–orbit coupling. Our own script unfolds their bands onto the host's. None of these functionals has the carriers' dynamical screening, which narrows a real doped crystal's gap, and only the hybrid has part of their exchange. The gap's narrowing by carriers missed our check: for Si in β-Ga₂O₃ and Zn in GaAs, HSE06 gave only about 12% of that inferred from measurements, and the meta-GGAs about 5%. For 11 isovalent dopants in tetrahedral hosts and In₂O₃, HSE06's change of gap, with the lattice free, always had the measured sign, and a median error of 0.02 eV, or 18% (15 to 34% in the meta-GGAs). It missed our check on the differences between one host's dopants. The array's shape matters. For 147 dopants in two shapes of cell, scaled to one concentration, r²SCAN's change of gap differed by a median of 0.012 eV (28% of it), and for one in ten by over 0.04 eV, or more than its own size. The edges are the host's own, at Γ and at Γ, and each is the mean of any states that the dopant splits, at one k-point of the cell. Its own states, a split-off one or another valley may lie further into the gap."], "members": [{"member": "1.56% of the In sites (2.3×10²⁰ cm⁻³)", "r²SCAN": -0.002, "TASK": -0.001, "LAK": -0.007}, {"member": "3.12% of the In sites (4.5×10²⁰ cm⁻³)", "r²SCAN": 0.002, "TASK": 0.004, "LAK": -0.007}, {"member": "6.25% of the In sites (9.0×10²⁰ cm⁻³)", "HSE06": -0.014, "r²SCAN": 0.006, "TASK": 0.01, "LAK": -0.012}], "agreement": {"margin": 0.01, "all methods": {"on_each_member's_sign": {"agree": 0, "disagree": 0, "too_close_to_tell": 3}, "on_each_pair's_order": {"agree": 0, "disagree": 0, "too_close_to_tell": 3}}, "TASK against r²SCAN": {"on_each_member's_sign": {"agree": 0, "disagree": 0, "too_close_to_tell": 3}, "on_each_pair's_order": {"agree": 0, "disagree": 0, "too_close_to_tell": 3}, "mean_difference": 0.00233, "mean_absolute_difference_as_percent_of_the_mean_size": null, "mean_absolute_difference_in_changes_between_members_as_percent_of_their_mean_size": null}, "LAK against r²SCAN": {"on_each_member's_sign": {"agree": 0, "disagree": 0, "too_close_to_tell": 3}, "on_each_pair's_order": {"agree": 0, "disagree": 0, "too_close_to_tell": 3}, "mean_difference": -0.0107, "mean_absolute_difference_as_percent_of_the_mean_size": null, "mean_absolute_difference_in_changes_between_members_as_percent_of_their_mean_size": null}}}, {"quantity": "the change in the gap once the lattice is free, in eV", "methods_and_checks": ["Plane-wave PAW calculations in VASP 6.6.1 (our patched build) of ordered supercells with the undoped lattice, on r²SCAN's structures (with rVV10 in a layered host), with no spin–orbit coupling. Our own script unfolds their bands onto the host's. None of these functionals has the carriers' dynamical screening, which narrows a real doped crystal's gap, and only the hybrid has part of their exchange. The gap's narrowing by carriers missed our check: for Si in β-Ga₂O₃ and Zn in GaAs, HSE06 gave only about 12% of that inferred from measurements, and the meta-GGAs about 5%. For 11 isovalent dopants in tetrahedral hosts and In₂O₃, HSE06's change of gap, with the lattice free, always had the measured sign, and a median error of 0.02 eV, or 18% (15 to 34% in the meta-GGAs). It missed our check on the differences between one host's dopants. The array's shape matters. For 147 dopants in two shapes of cell, scaled to one concentration, r²SCAN's change of gap differed by a median of 0.012 eV (28% of it), and for one in ten by over 0.04 eV, or more than its own size. The edges are the host's own, at Γ and at Γ, and each is the mean of any states that the dopant splits, at one k-point of the cell. Its own states, a split-off one or another valley may lie further into the gap. To that is added the undoped host's change of gap, in r²SCAN, under the strain that would free the doped cell."], "members": [{"member": "1.56% of the In sites (2.3×10²⁰ cm⁻³)", "r²SCAN": 0.022, "TASK": 0.023, "LAK": 0.017}, {"member": "3.12% of the In sites (4.5×10²⁰ cm⁻³)", "r²SCAN": 0.05, "TASK": 0.051, "LAK": 0.04}, {"member": "6.25% of the In sites (9.0×10²⁰ cm⁻³)", "HSE06": 0.079, "r²SCAN": 0.099, "TASK": 0.103, "LAK": 0.081}], "agreement": {"margin": 0.01, "all methods": {"on_each_member's_sign": {"agree": 3, "disagree": 0}, "on_each_pair's_order": {"agree": 3, "disagree": 0}}, "TASK against r²SCAN": {"on_each_member's_sign": {"agree": 3, "disagree": 0}, "on_each_pair's_order": {"agree": 3, "disagree": 0}, "mean_difference": 0.002, "mean_absolute_difference_as_percent_of_the_mean_size": 3.5, "mean_absolute_difference_in_changes_between_members_as_percent_of_their_mean_size": 3.9}, "LAK against r²SCAN": {"on_each_member's_sign": {"agree": 3, "disagree": 0}, "on_each_pair's_order": {"agree": 3, "disagree": 0}, "mean_difference": -0.011, "mean_absolute_difference_as_percent_of_the_mean_size": 19.3, "mean_absolute_difference_in_changes_between_members_as_percent_of_their_mean_size": 16.9}}}, {"quantity": "the Fermi level's depth into the valence band, in eV", "methods_and_checks": ["Plane-wave PAW calculations in VASP 6.6.1 (our patched build) of ordered supercells with the undoped lattice, on r²SCAN's structures (with rVV10 in a layered host), with no spin–orbit coupling. Our own script unfolds their bands onto the host's. The rise of the absorption edge, or of the Fermi level over the valence edge, missed our check: for 10 donors in oxides and GaN, HSE06's was always above the measured one, by a median of 0.24 eV, or 82%, and the meta-GGAs' by 0.23 to 0.29 eV. It had the right order in 39 of the 41 pairs of one lab's samples that differ by over 0.05 eV. Between two shapes of cell, for 120 donors and acceptors in r²SCAN, the dopant's effect on the Fermi level differed by a median of 0.006 eV (2% of its depth), and for one in ten by over 0.04 eV (9%). Its effect on the mass differed by under 4% of the mass for nine in ten."], "members": [{"member": "1.56% of the In sites (2.3×10²⁰ cm⁻³)", "r²SCAN": 0.126, "TASK": 0.132, "LAK": 0.124}, {"member": "3.12% of the In sites (4.5×10²⁰ cm⁻³)", "r²SCAN": 0.196, "TASK": 0.207, "LAK": 0.195}, {"member": "6.25% of the In sites (9.0×10²⁰ cm⁻³)", "HSE06": 0.31, "r²SCAN": 0.299, "TASK": 0.315, "LAK": 0.297}], "agreement": {"margin": 0.03, "all methods": {"on_each_member's_sign": {"agree": 3, "disagree": 0}, "on_each_pair's_order": {"agree": 3, "disagree": 0}}, "TASK against r²SCAN": {"on_each_member's_sign": {"agree": 3, "disagree": 0}, "on_each_pair's_order": {"agree": 3, "disagree": 0}, "mean_difference": 0.011, "mean_absolute_difference_as_percent_of_the_mean_size": 5.3, "mean_absolute_difference_in_changes_between_members_as_percent_of_their_mean_size": 5.8}, "LAK against r²SCAN": {"on_each_member's_sign": {"agree": 3, "disagree": 0}, "on_each_pair's_order": {"agree": 3, "disagree": 0}, "mean_difference": -0.00167, "mean_absolute_difference_as_percent_of_the_mean_size": 0.8, "mean_absolute_difference_in_changes_between_members_as_percent_of_their_mean_size": 0.6}}}, {"quantity": "the holes' optical mass, in free electron masses", "methods_and_checks": ["Plane-wave PAW calculations in VASP 6.6.1 (our patched build) of ordered supercells with the undoped lattice, on r²SCAN's structures (with rVV10 in a layered host), with no spin–orbit coupling. Our own script unfolds their bands onto the host's. The masses missed our check against measured plasma energies: for 10 pairs of host and dopant, HSE06's median error was 32%, and the meta-GGAs' 19 to 34%. In HSE06, Mo in In₂O₃ got no mass, and counts as a miss. P in Ge was within 1%, Sn in In₂O₃ about 10% too light, C in GaAs 45% too heavy, and Nb in SrTiO₃ 65% too light. Two labs' masses for Al in ZnO themselves differ by a factor of 1.8. Between two shapes of cell, for 120 donors and acceptors in r²SCAN, the dopant's effect on the Fermi level differed by a median of 0.006 eV (2% of its depth), and for one in ten by over 0.04 eV (9%). Its effect on the mass differed by under 4% of the mass for nine in ten."], "members": [{"member": "1.56% of the In sites (2.3×10²⁰ cm⁻³)", "r²SCAN": 0.357, "TASK": 0.346, "LAK": 0.364}, {"member": "3.12% of the In sites (4.5×10²⁰ cm⁻³)", "r²SCAN": 0.37, "TASK": 0.358, "LAK": 0.375}, {"member": "6.25% of the In sites (9.0×10²⁰ cm⁻³)", "HSE06": 0.388, "r²SCAN": 0.396, "TASK": 0.383, "LAK": 0.401}], "agreement": {"margin": 0.03, "all methods": {"on_each_member's_sign": {"agree": 3, "disagree": 0}, "on_each_pair's_order": {"agree": 1, "disagree": 0, "too_close_to_tell": 2}}, "TASK against r²SCAN": {"on_each_member's_sign": {"agree": 3, "disagree": 0}, "on_each_pair's_order": {"agree": 1, "disagree": 0, "too_close_to_tell": 2}, "mean_difference": -0.012, "mean_absolute_difference_as_percent_of_the_mean_size": 3.2, "mean_absolute_difference_in_changes_between_members_as_percent_of_their_mean_size": null}, "LAK against r²SCAN": {"on_each_member's_sign": {"agree": 3, "disagree": 0}, "on_each_pair's_order": {"agree": 1, "disagree": 0, "too_close_to_tell": 2}, "mean_difference": 0.00567, "mean_absolute_difference_as_percent_of_the_mean_size": 1.5, "mean_absolute_difference_in_changes_between_members_as_percent_of_their_mean_size": null}}}, {"quantity": "the holes' optical mass over that of the undoped host's rigid bands with as many, less one, in %", "methods_and_checks": ["Plane-wave PAW calculations in VASP 6.6.1 (our patched build) of ordered supercells with the undoped lattice, on r²SCAN's structures (with rVV10 in a layered host), with no spin–orbit coupling. Our own script unfolds their bands onto the host's. Between two shapes of cell, for 120 donors and acceptors in r²SCAN, the dopant's effect on the Fermi level differed by a median of 0.006 eV (2% of its depth), and for one in ten by over 0.04 eV (9%). Its effect on the mass differed by under 4% of the mass for nine in ten."], "members": [{"member": "1.56% of the In sites (2.3×10²⁰ cm⁻³)", "r²SCAN": 1.0, "TASK": 1.0, "LAK": 1.0}, {"member": "3.12% of the In sites (4.5×10²⁰ cm⁻³)", "r²SCAN": 1.0, "TASK": 1.0, "LAK": 1.0}, {"member": "6.25% of the In sites (9.0×10²⁰ cm⁻³)", "HSE06": 0.0, "r²SCAN": 1.0, "TASK": 0.0, "LAK": 0.0}], "agreement": {"margin": 8.0, "all methods": {"on_each_member's_sign": {"agree": 0, "disagree": 0, "too_close_to_tell": 3}, "on_each_pair's_order": {"agree": 0, "disagree": 0, "too_close_to_tell": 3}}, "TASK against r²SCAN": {"on_each_member's_sign": {"agree": 0, "disagree": 0, "too_close_to_tell": 3}, "on_each_pair's_order": {"agree": 0, "disagree": 0, "too_close_to_tell": 3}, "mean_difference": -0.333, "mean_absolute_difference_as_percent_of_the_mean_size": null, "mean_absolute_difference_in_changes_between_members_as_percent_of_their_mean_size": null}, "LAK against r²SCAN": {"on_each_member's_sign": {"agree": 0, "disagree": 0, "too_close_to_tell": 3}, "on_each_pair's_order": {"agree": 0, "disagree": 0, "too_close_to_tell": 3}, "mean_difference": -0.333, "mean_absolute_difference_as_percent_of_the_mean_size": null, "mean_absolute_difference_in_changes_between_members_as_percent_of_their_mean_size": null}}}, {"quantity": "the rise of the vertical absorption edge with holes, at the undoped lattice, in eV", "methods_and_checks": ["Plane-wave PAW calculations in VASP 6.6.1 (our patched build) of ordered supercells with the undoped lattice, on r²SCAN's structures (with rVV10 in a layered host), with no spin–orbit coupling. Our own script unfolds their bands onto the host's. None of these functionals has the carriers' dynamical screening, which narrows a real doped crystal's gap, and only the hybrid has part of their exchange. The rise of the absorption edge, or of the Fermi level over the valence edge, missed our check: for 10 donors in oxides and GaN, HSE06's was always above the measured one, by a median of 0.24 eV, or 82%, and the meta-GGAs' by 0.23 to 0.29 eV. It had the right order in 39 of the 41 pairs of one lab's samples that differ by over 0.05 eV."], "members": [{"member": "1.56% of the In sites (2.3×10²⁰ cm⁻³)", "r²SCAN": 0.244, "TASK": 0.249, "LAK": 0.23}, {"member": "3.12% of the In sites (4.5×10²⁰ cm⁻³)", "r²SCAN": 0.384, "TASK": 0.393, "LAK": 0.363}, {"member": "6.25% of the In sites (9.0×10²⁰ cm⁻³)", "HSE06": 0.57, "r²SCAN": 0.583, "TASK": 0.6, "LAK": 0.548}], "agreement": {"margin": 0.03, "all methods": {"on_each_member's_sign": {"agree": 3, "disagree": 0}, "on_each_pair's_order": {"agree": 3, "disagree": 0}}, "TASK against r²SCAN": {"on_each_member's_sign": {"agree": 3, "disagree": 0}, "on_each_pair's_order": {"agree": 3, "disagree": 0}, "mean_difference": 0.0103, "mean_absolute_difference_as_percent_of_the_mean_size": 2.6, "mean_absolute_difference_in_changes_between_members_as_percent_of_their_mean_size": 3.5}, "LAK against r²SCAN": {"on_each_member's_sign": {"agree": 3, "disagree": 0}, "on_each_pair's_order": {"agree": 3, "disagree": 0}, "mean_difference": -0.0233, "mean_absolute_difference_as_percent_of_the_mean_size": 5.8, "mean_absolute_difference_in_changes_between_members_as_percent_of_their_mean_size": 6.2}}}, {"quantity": "the lattice's mean linear strain over the dopants' density, in Å³", "methods_and_checks": ["r²SCAN in VASP 6.6.1 (our patched build): the stress of an ordered supercell, relaxed at the undoped lattice, over the host's stiffness. Against measured lattices, for 17 dopants in Si, Ge, diamond, GaAs, GaSb and two oxides, the median error in the strain over the dopants' density was 0.25 Å³, or 9%, with every sign right, which passed our check. In those oxides, Nb's in SrTiO₃ was 1% too large, and Sn's in In₂O₃ 37% too small. It has no layered host."], "members": [{"member": "1.56% of the In sites (2.3×10²⁰ cm⁻³)", "r²SCAN": -5.84}, {"member": "3.12% of the In sites (4.5×10²⁰ cm⁻³)", "r²SCAN": -5.75}, {"member": "6.25% of the In sites (9.0×10²⁰ cm⁻³)", "r²SCAN": -5.66}]}]}